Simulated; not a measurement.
{"formula": "ZrFe2", "space_group": "P6_3/mmc", "property": "band gap", "method": {"name": "HSE06, without phonons or spin–orbit coupling", "program": "dft", "known_error": "In our tests HSE06 closed several narrow gaps, of up to 0.3 eV, and an optical one of 0.75 eV. A zero can also be false where the real crystal has a lower symmetry."}, "notes": ["The remaining notes are on the crystal's structure and ground state.", "A crystal with this formula and space group has been made, but this one began from another, predicted structure, and needn't have the same arrangement of atoms.", "r²SCAN can give a metal moments that are too large, or that the real one lacks, and can choose the wrong order."], "structure": {"cell": {"a": 5.036, "c": 8.194}, "sites": [["Zr", "4f", "1/3", "2/3", 0.061], ["Fe", "2a", 0, 0, 0], ["Fe", "6h", 0.8329, 0.6658, 0.25]], "relaxed_in": "r²SCAN", "starting_structure": "a calculated one from the Alexandria database"}, "values": {"band_gap_eV": 0.0}, "ground_state": {"method": "r²SCAN", "program": "dft", "energy_above_hull_meV_per_atom": 0, "band_gap_eV": 0.0, "magnetic_order": "ferrimagnetic"}, "notes_on_the_results": {"notes": ["Neither spin has a gap at the Fermi level in HSE06."]}, "run_times": {"this_property": ["HSE06 single point with band energies (12 atoms, 108 k-points, bands at 9 k-points, spin-polarised): 1.7 min on 16 vCPUs (Intel Xeon).", "HSE06 single point (12 atoms, 108 k-points, spin-polarised): 51 s on 16 vCPUs (Intel Xeon).", "Together these used 41 vCPU-minutes."]}}